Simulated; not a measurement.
{"formula": "TiPd5Al4", "space_group": "P4/mmm", "property": "Bader charges", "method": {"name": "r²SCAN, with Bader's analysis of the density", "program": "our DFT code", "known_error": "In our tests on over 100 crystals, our DFT code's and VASP's mean charges of an element differed by 0.01 e in the median, and by about 0.3 e at most, in perchlorates, where our DFT code's match a calculation with all the electrons."}, "notes": ["Sites are numbered by element in the order of the structure's list, and are given only where an element's atoms differ by 0.05 e or more.", "A Bader charge is not an oxidation state: in a salt it's usually smaller, and in an alloy it also counts how the atoms share the space.", "Our own script averages the atoms' charges, and gives any maximum of the density on a bond between two like atoms of a non-metal or metalloid to those atoms.", "Electrons between the atoms, as in an electride, count as an atom's unless the density has a maximum there.", "The remaining notes are on the crystal's structure and ground state.", "r²SCAN can give a metal moments that are too large, or that the real one lacks, and can choose the wrong order."], "caution": "The crystal's structure or ground state is in some doubt; see the notes after the results.", "structure": {"cell": {"a": 2.992, "c": 16.195}, "sites": [["Ti", "1a", 0, 0, 0], ["Pd", "1d", 0.5, 0.5, 0.5], ["Pd", "2h", 0.5, 0.5, 0.1148], ["Pd", "2h", 0.5, 0.5, 0.3054], ["Al", "2g", 0, 0, 0.2073], ["Al", "2g", 0, 0, 0.4027]], "relaxed_in": "r²SCAN", "starting_structure": "a calculated one from the Alexandria database"}, "values": {"mean_charges_e": {"Ti": 1.32, "Pd": -1.73, "Al": 1.83}, "charges_of_unlike_sites_e": {"Pd1": -1.82, "Pd2": -1.63, "Pd3": -1.79}, "mean_basin_volumes_Å3": {"Ti": 11.2, "Pd": 21.6, "Al": 6.5}}, "ground_state": {"method": "r²SCAN", "program": "our DFT code", "energy_above_hull_meV_per_atom": 36, "magnetic_order": "antiferromagnetic", "kind_of_order_is_decided_in_this_method": false}, "notes_on_the_results": {"notes": ["The remaining notes are on the crystal's structure and ground state.", "The magnetic order is undecided, since the lowest states are too close to rank with confidence."]}, "run_times": {"this_property": ["Our DFT code, r²SCAN single point with Bader charges (20 atoms, 288 k-points, spin-polarised): 31 s on 16 vCPUs (AMD EPYC)."]}}